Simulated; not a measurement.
{"formula": "CuC5NH3I4", "space_group": "P-1", "property": "spin–orbit splittings at the band edges", "method": {"name": "r²SCAN with spin–orbit coupling", "program": "dft", "known_error": "In our tests on 11 semiconductors with no atom heavier than tellurium, r²SCAN's split-off energies were typically 5% under the measured ones (in Carrier and Wei, arXiv:cond-mat/0403409), while its gaps are usually too narrow, and its spin splittings have had only one test against measurement (Sakano et al., arXiv:1205.3005)."}, "notes": ["The bands, and so the gap, were made self-consistent with spin–orbit coupling, with no atom moved.", "The crystal has an inversion, which with time reversal keeps every level twofold, so no band's spins are split.", "Coordinates of k are in the reciprocal axes of the conventional cell.", "The remaining notes are on the crystal's structure and ground state.", "r²SCAN binds monovalent Cu in halides too weakly against divalent Cu and the metal, by 0.3 to 0.5 eV for each Cu atom in our tests against measurement. So it makes the real CuCl, CuBr and CuI unstable, and halides with less Cu too stable.", "r²SCAN+rVV10 puts Cu's and Ag's filled d levels too high, so such a compound's gap is typically 0.6 to 1.1 eV too narrow, and can close."], "values": {"r²SCAN_gap_without_the_coupling_eV": 1.22, "r²SCAN_gap_with_the_coupling_eV": 1.17, "valence_top_at": "zone-boundary point k = (0, 0.5, 0.5)", "conduction_bottom_at": "zone-boundary point k = (0.5, 0, 0)", "valence_spin_splitting_meV": 0, "valence_spin_splitting_coefficient_α_eV_Å": 0, "conduction_spin_splitting_meV": 0, "conduction_spin_splitting_coefficient_α_eV_Å": 0}, "structure": {"cell": {"a": 4.148, "b": 11.149, "c": 12.092, "alpha": 79.71, "beta": 88.71, "gamma": 83.25}, "sites": [["Cu", "2i", 0.2309, 0.0809, 0.4828], ["C", "2i", 0.0134, 0.335, 0.3769], ["C", "2i", 0.0302, 0.5624, 0.7074], ["C", "2i", 0.1011, 0.4331, 0.1866], ["C", "2i", 0.2788, 0.324, 0.1705], ["C", "2i", 0.3204, 0.2248, 0.2586], ["N", "2i", 0.1861, 0.2303, 0.3598], ["H", "2i", 0.0657, 0.5115, 0.119], ["H", "2i", 0.091, 0.6646, 0.5402], ["H", "2i", 0.46, 0.139, 0.2481], ["I", "2i", 0.0706, 0.9701, 0.1134], ["I", "2i", 0.2884, 0.4, 0.6721], ["I", "2i", 0.2878, 0.8893, 0.388], ["I", "2i", 0.4727, 0.3031, 0.0133]], "relaxed_in": "r²SCAN+rVV10", "starting_structure": "a measured one from the Crystallography Open Database"}, "ground_state": {"method": "r²SCAN+rVV10", "program": "dft", "energy_above_hull_meV_per_atom": 282, "magnetic_order": "none"}, "notes_on_the_results": {"notes": ["Without the coupling, neither edge is a threefold level that lies clear of the other bands, so no split-off energy is given."]}, "run_times": {"this_property": ["r²SCAN single point, 2 runs (28 atoms): 9 s (20 k-points) and 23 s (81 k-points) on 16 vCPUs (AMD EPYC).", "r²SCAN single point with band energies, 2 runs (28 atoms, 20 k-points): 23 s (bands at 75 k-points) and 28 s (bands at 93 k-points) on 16 vCPUs (AMD EPYC).", "r²SCAN+SOC single point with band energies (28 atoms, 20 k-points, with a search for the band edges over many further k-points): 28 s on 16 vCPUs (AMD EPYC).", "Together these used 30 vCPU-minutes."]}}